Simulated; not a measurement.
{"formula": "Ti6NiPd5", "space_group": "C2/m", "property": "plasma frequency and Fermi velocity", "method": {"name": "r²SCAN", "program": "The DFT code and BoltzTraP2 26.3.1", "known_error": "In our tests on 28 metals, its plasma frequencies missed the measured ones by 13% in the median and were mostly too high, most of all in the magnets Fe and FeSn, at 1.7 and 2.6 times the measured."}, "notes": ["The sums over the Fermi surface are at 300 K, without spin–orbit coupling. The plasma frequency is Drude's, unscreened. All electrons are taken to have one mean free path λ, which isn't calculated. Correlations that make electrons heavier are left out.", "These are the figures of the magnetic order that is given, and can change much with that order.", "The remaining notes are on the crystal's structure and ground state.", "r²SCAN can give a metal moments that are too large, or that the real one lacks, and can choose the wrong order."], "caution": "Some of these results are doubtful; see the notes after them.", "structure": {"cell": {"a": 13.59, "b": 5.635, "c": 4.731, "beta": 92.59}, "sites": [["Ti", "4g", 0, 0.2428, 0], ["Ti", "8j", 0.1615, 0.2456, 0.6691], ["Ni", "2c", 0, 0, 0.5], ["Pd", "2d", 0, 0.5, 0.5], ["Pd", "4i", 0.1678, 0, 0.1798], ["Pd", "4i", 0.3313, 0, 0.8287]], "relaxed_in": "r²SCAN", "starting_structure": "a calculated one from the Alexandria database"}, "values": {"plasma_frequency_eV": 3.93, "rms_fermi_velocity_1e5_m_per_s": 3.38, "resistivity_times_mean_free_path_1e-16_ohm_m2": 11.5, "lowest_plasma_frequency_eV": 3.43, "highest_plasma_frequency_eV": 4.2, "resistivity_times_mean_free_path_along_best_axis_1e-16_ohm_m2": 9.88, "resistivity_times_mean_free_path_along_worst_axis_1e-16_ohm_m2": 14.8}, "ground_state": {"method": "r²SCAN", "program": "dft", "energy_above_hull_meV_per_atom": 33, "magnetic_order": "antiferromagnetic"}, "notes_on_the_results": {"notes": ["The plasma frequency is 4.20 eV along b, 4.11 at 23° from the normal to the ab plane and 3.43 at 4° from [10−1], with a root mean square of 3.93. On their own k-mesh, these sums have 0.78 states per eV and atom at the Fermi level.", "The resistivity times λ is 9.88 × 10⁻¹⁶ Ω m² along b, 10.8 at 23° from the normal to the ab plane and 14.8 at 5° from [10−1], with a harmonic mean of 11.5.", "These figures aren't quite converged: between the two densest k-meshes that were used, the lowest, the middle and the highest plasma frequency differ by 0.11, 0.11 and 0.14 eV, and their root mean square by 3%.", "A check of the slopes at some points suggests that the interpolation makes the plasma frequency about 3% too low."]}, "run_times": {"this_property": ["r²SCAN single point with band energies, 71 runs (24 atoms, 288 k-points, spin-polarised): from 60 s (bands at 59 k-points) to 5.9 min (bands at 264 k-points) on 16 vCPUs, summing to 4.2 h.", "BoltzTraP2, band interpolation and Boltzmann transport, 4 runs (24 atoms): from 5 s (34 bands, 59 irreducible k-points) to 12 s (36 bands, 1,214 irreducible k-points) on 4 vCPUs (Intel Xeon), summing to 28 s.", "BoltzTraP2, band interpolation and Boltzmann transport, 2 runs (24 atoms, 36 bands): 55 s (3,588 irreducible k-points) and 4.6 min (10,021 irreducible k-points) on 32 vCPUs (AMD EPYC).", "Together these used 71 vCPU-hours."]}}